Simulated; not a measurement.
{"step": "CH3N(C)CHCH(O)N(CH)CH3* → CH3N(C)CH(O)CHN(C)CH3* + H*", "face": "Co(0001)", "about": "Part of a network of reactions for the thermal atomic layer deposition of Co on itself. The slab was cut from the crystal at rev-vdW-DF2's lattice (a = 2.478, c = 4.003 Å), and is 6.0 Å thick, with its lowest 50% of atoms held. It's a magnet in rev-vdW-DF2, with up to 1.7 μB on an atom, and the learned potentials that proposed its structures take no spin. In rev-vdW-DF2's tests of this slab with Cl, CO and an adatom, a finer k-mesh than the energies' moved an energy of adsorption by up to 0.02 eV (1.2%), a wider cell (where the site was the same) by 0.01 eV (0.7%), and more held layers by 0.02 eV (0.9%), where the percentages are of those energies' mean size. r²SCAN+rVV10 makes the clean slab a stronger magnet than rev-vdW-DF2 does (1.80 μB an atom against 1.67), and can stand apart on it: counted from CH₄ and H₂, it puts a C atom 0.67 eV higher, against at most 0.13 on the pure metals without spin.", "method": "Plane-wave PAW DFT in our DFT code. rev-vdW-DF2 made the structures and vibrations, from starts that learned potentials proposed, and r²SCAN+rVV10, optB88-vdW and RPBE are single points on those structures. optB88-vdW is close kin to rev-vdW-DF2, so their agreement shows little, and RPBE has no dispersion, so it binds large fragments too weakly. A star marks what is adsorbed. Each fragment is alone in its cell on a clean face, where a film that grows is crowded and rough. Energies are electronic, with no zero-point energy unless they say so. The slab is Co64, with its lowest 32 atoms held, in a cell of 0.85 nm² by 22.5 Å, with a dipole correction. Its k-mesh is 2×2 shifted for structures and 3×3 shifted for energies, which are extrapolated from a Gaussian smearing of 0.2 eV. Each energy had a search for lower electronic states. rev-vdW-DF2's also tested for a magnet, and the other methods have spin only where it found one. Wavenumbers are with the slab held still, so by the reduced mass the stretch of a bond to one of its atoms is too low, by up to about half where that atom is much the lighter. Reactants and products are each at their lowest found, and apart, from runs that aren't among those timed here. Atoms count as bonded within 1.22 times the sum of their covalent radii plus 0.1 Å, and hollows of different stacking aren't told apart.", "search": "The learned potential PET-MAD began 18 scans and 40 guesses with the bonds half made, and refined the lowest, which it also tried at 24 other places. Another learned potential climbed from 32 copies of the lowest tops. DFT tried 3 of the lowest paths, and a lower one may exist. Moves between sites and conformers are taken to be faster than the step. One calculator jumped between all these structures, which is the likely cause of any warning on its trajectory's energy.", "known_errors": ["Against 15 barriers of small molecules on Ru, Rh, Ir and NiAl, derived from measurements (three are those of functionals that match molecular beams, one of them RPBE), the mean absolute error was 0.41 eV (46% of the mean size) in rev-vdW-DF2, 0.50 (55%) in r²SCAN+rVV10, 0.35 (39%) in optB88-vdW and 0.16 (18%) in RPBE. On average rev-vdW-DF2 put the 7 from the gas 0.56 eV (77%) too low, the 5 splittings on the surface 0.29 eV (31%) too low and the 3 recombinations 0.28 eV (22%) too high. In rev-vdW-DF2, 29 differences between them of over 0.2 eV (0.87 on average) were 58% off, and 86% had the right sign. So rev-vdW-DF2 missed our pass mark (0.2 eV and 25%, with differences under 50% off and 85% right in sign). RPBE met it. Trends between faces are barely tested. No measured case had a halogen, a precursor or a large ligand, or was on Mo or a silicide.", "A random 162 steps were searched again on PET-MAD alone, about three times as hard and from another seed. In rev-vdW-DF2 its top was over 0.1 eV lower (about 14% of a typical barrier) in 24, and that much higher in 11. Only 10 of the lower ones were converged saddles that lead to the products, and those were at most 0.5 eV lower.", "As a test of the program alone, VASP made r²SCAN+rVV10 single points on the same structures for 1099 steps of smaller fragments without spin. Its barriers differed from our DFT code's by a mean 0.004 eV (0.6% of their mean size), and by at most 0.03."], "outcome": "The top is a saddle that was converged on DFT's forces, with a negative curvature along its mode. DFT relaxations from its two sides gave the structures before and after it. Those could stop at 0.05 eV/Å, so either may be a shelf and no true minimum.", "top_above_the_reactants_eV": {"rev-vdW-DF2": 0.16, "r²SCAN+rVV10": 0.36, "optB88-vdW": 0.19, "RPBE": 0.26, "range": "0.20 eV, 82% of their mean size (0.20 eV without RPBE)"}, "reaction_energy_eV": {"rev-vdW-DF2": -0.62, "r²SCAN+rVV10": -0.5, "optB88-vdW": -0.61, "RPBE": -0.62, "range": "0.12 eV, 20% of their mean size (0.12 eV without RPBE)", "signs": "agree"}, "rates": {"about": "By transition-state theory, at kT/h over the highest in free energy of the top and the two sides, with no tunnelling, diffusion or count of equivalent paths. Where two fragments meet, a constant is per site, and is to be multiplied by both coverages. The adsorbate's atoms vibrate harmonically on a rigid slab, with imaginary modes and those under 50 cm⁻¹ raised to that, which understates the entropy of what is loosely bound.", "°C": [200, 300, 400], "forward": {"rev-vdW-DF2_zero_point_change_to_the_top_eV": -0.11, "rev-vdW-DF2_prefactor_over_the_top_at_300_°C_per_s": "8.5e+12", "log10_rate_constant_per_s": {"rev-vdW-DF2": [12.3, 12.5, 12.6], "r²SCAN+rVV10": [10.2, 10.8, 11.1], "optB88-vdW": [12.0, 12.2, 12.4], "RPBE": [11.2, 11.6, 11.9], "range": [2.1, 1.7, 1.5], "range_without_RPBE": [2.1, 1.7, 1.5]}}, "backward": {"rev-vdW-DF2_zero_point_change_to_the_top_eV": -0.04, "rev-vdW-DF2_prefactor_over_the_top_at_300_°C_per_s": "9.3e+12", "log10_rate_constant_per_s": {"rev-vdW-DF2": [5.0, 6.5, 7.5], "r²SCAN+rVV10": [4.2, 5.8, 6.9], "optB88-vdW": [4.8, 6.3, 7.3], "RPBE": [4.0, 5.6, 6.7], "range": [1.0, 0.9, 0.8], "range_without_RPBE": [0.8, 0.7, 0.6]}}}, "in_rev-vdW-DF2": {"apart": {"CH3N(C)CHCH(O)N(CH)CH3*": "C to 3 Co (×2); N to 1 Co; C to 1 Co; O to 2 Co; H to 1 Co", "CH3N(C)CH(O)CHN(C)CH3*": "C to 3 Co (×2); N to 1 Co; C to 1 Co; O to 1 Co", "H*": "H to 3 Co"}, "along_the_path": {"before": {"eV_against_the_top_on_the_structures_mesh": -0.15, "parting_C13–H14_Å": 1.16, "bonded": "C to 3 Co (×2); N to 1 Co; C to 1 Co; O to 2 Co; H to 1 Co"}, "top": {"eV_against_the_top_on_the_structures_mesh": 0.0, "parting_C13–H14_Å": 1.5, "bonded": "C to 3 Co (×2); N to 1 Co; C to 1 Co; O to 2 Co; H to 1 Co"}, "after": {"eV_against_the_top_on_the_structures_mesh": -0.77, "parting_C13–H14_Å": 2.98, "bonded": "C to 3 Co (×2); N to 1 Co; C to 1 Co; O to 2 Co; H to 3 Co"}}, "at_the_top": {"bonds_to_the_slab_Å": {"C1–Co(s)": [1.84, 1.85, 1.9], "N2–Co(s)": [2.22], "C7–Co(s)": [2.02], "O11–Co(s)": [1.96, 2.0], "C13–Co(s)": [1.87, 1.88, 1.94], "H14–Co(s)": [1.53]}, "own_bonds_Å": {"C1–N2": 1.38, "N2–C3": 1.47, "N2–C7": 1.49, "C7–C9": 1.55, "C9–O11": 1.42, "C9–N12": 1.47, "N12–C13": 1.38, "N12–C15": 1.45}, "bader_charge_e": -1.51, "bader_charges_e": {"C1": -0.07, "N2": -1.06, "C3": 0.32, "C7": 0.11, "C9": 0.81, "O11": -1.02, "N12": -1.03, "C13": -0.01, "C15": 0.34}, "work_function_eV": {"clean": 5.21, "with_it": 3.55}, "d_band_centre_of_the_bonded_atoms_when_clean_eV": -1.39, "moment_of_the_cell_μB": {"clean": 106.89, "with_it": 102.3}, "largest_move_of_a_slab_atom_Å": 0.12, "wavenumbers_cm-1": "654i 80 101 144 162 168 177 210 254 282 304 341 346 371 394 419 473 500 509 542 609 675 708 817 879 909 946 996 1005 1020 1087 1089 1123 1178 1194 1216 1237 1310 1336 1393 1402 1423 1425 1438 1451 1867 2831 2894 2921 2956 2974 2995 3014 3036", "structure_Å": "C1 0.00 0.00 1.18; N2 -0.54 -0.89 2.08; C3 -1.30 -0.46 3.25; H4 -2.15 -1.15 3.40; H5 -0.67 -0.46 4.15; H6 -1.69 0.55 3.06; C7 -0.02 -2.29 2.01; H8 -0.66 -2.91 2.65; C9 1.46 -2.34 2.47; H10 1.57 -1.91 3.49; O11 2.24 -1.59 1.56; N12 2.02 -3.69 2.49; C13 2.44 -4.15 1.26; H14 3.62 -4.99 1.64; C15 1.65 -4.61 3.56; H16 1.63 -4.06 4.52; H17 2.40 -5.41 3.62; H18 0.66 -5.07 3.38; Co(s) -1.32 -0.72 0.02; Co(s) 1.31 -0.66 0.06; Co(s) -0.03 1.50 0.11; Co(s) -0.11 -2.84 0.07; Co(s) 2.50 -2.75 0.00; Co(s) 1.18 -4.96 0.02; Co(s) 3.68 -4.96 0.11"}}, "doubts": ["Some of these results are doubtful; see the notes after them."], "notes_on_the_results": {"doubts": ["CH3N(C)CHCH(O)N(CH)CH3* changes the cell's moment by -3.6 μB in rev-vdW-DF2, but by -1.6 in r²SCAN+rVV10, so their magnetic states may differ.", "The top changes the cell's moment by -4.6 μB in rev-vdW-DF2, but by -2.2 in r²SCAN+rVV10, so their magnetic states may differ."]}, "run_times": ["a search for a fragment's poses with the learned potential PET-MAD (82 atoms): 1,335 s on 16 vCPUs (Intel Xeon).", "a search for a step's saddles with the learned potential PET-MAD (82 atoms): 2,044 s on 16 vCPUs (AMD EPYC).", "rev-vdW-DF2 search for a saddle and its ends in our DFT code, with the learned potential PET-MAD choosing the steps, 2 runs (82 atoms): 1,097 to 1,195 s each on 16 vCPUs (AMD EPYC, Intel Xeon).", "rev-vdW-DF2 relaxation of a slab in our DFT code (64 atoms): 82 s on 16 vCPUs (Intel Xeon).", "rev-vdW-DF2 single point on a slab in our DFT code, with a search for lower electronic states, 3 runs (64 to 82 atoms): 138 to 485 s each on 16 vCPUs (Intel Xeon).", "r²SCAN+rVV10 single point on a slab in our DFT code, with a search for lower electronic states, 2 runs (64 to 82 atoms): 241 to 444 s each on 16 vCPUs (AMD EPYC, Intel Xeon).", "optB88-vdW single point on a slab in our DFT code, with a search for lower electronic states, 2 runs (64 to 82 atoms): 277 to 626 s each on 16 vCPUs (Intel Xeon).", "RPBE single point on a slab in our DFT code, with a search for lower electronic states, 2 runs (64 to 82 atoms): 124 to 188 s each on 16 vCPUs (AMD EPYC, Intel Xeon).", "searches for saddles and their ends with a learned potential, and not DFT (82 atoms): 19 s on one shared H100.", "rev-vdW-DF2 force constants of an adsorbate by finite differences in our DFT code, 3 runs (82 atoms): 656 to 1,425 s each on 16 vCPUs (AMD EPYC, Intel Xeon)."]}